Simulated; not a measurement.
{"formula": "YFeO3", "space_group": "Pnma", "property": "the gap and the moments in a hybrid functional", "method": {"name": "a hybrid functional, starting from the crystal as relaxed in r²SCAN+U (U = 2.5 eV on Fe)", "program": "dft", "settings": {"hybrid": "r2SCANh"}, "run_in": "r²SCANh", "as_run": ["The DFT code calculated the crystal as relaxed in r²SCAN+U, with no atom moved and in its magnetic order, in r²SCANh, which has 10% exact exchange at every range, with the rest of exchange and correlation from r²SCAN."], "in_general": "Bands and any moments are made self-consistent in the hybrid from the ground state's magnetic order, with atoms held and without spin–orbit coupling. The less a crystal screens, the more exact exchange it needs. In our tests against 125 nonmagnetic solids' measured gaps, HSE06 was mostly nearer where PBE0 gave under 5 eV, which averaged 0.5 too wide. PBE0 was nearer above. Beyond 6.5 eV both fell short. The DFT code gives the levels and the moments, and our own scripts find the band edges among them."}, "notes": ["The DFT code calculated the crystal as relaxed in r²SCAN+U, with no atom moved and in its magnetic order, in r²SCANh, which has 10% exact exchange at every range, with the rest of exchange and correlation from r²SCAN."], "structure": {"cell": {"a": 5.601, "b": 7.629, "c": 5.285}, "sites": [["Y", "4c", 0.0687, 0.25, 0.4811], ["Fe", "4a", 0, 0, 0], ["O", "4c", 0.459, 0.25, 0.6127], ["O", "8d", 0.1958, 0.558, 0.6929]], "relaxed_in": "r²SCAN+U (U = 2.5 eV on Fe)", "starting_structure": "a measured one from the Crystallography Open Database"}, "values": {"band_gap_by_r²SCANh_in_eV": 3.1}, "notes_on_the_results": {"notes": ["Band gap (r²SCANh): 3.10 eV, direct, at the zone-boundary point k = (0, 0.5, 0.5). r²SCAN+U's own gap is 2.69 eV, and direct. Here k is in the reciprocal axes of the conventional cell.", "Moments in r²SCANh: Fe 3.94 (3.94 before) μB, with a net moment of 0.00 μB per formula unit."]}, "run_times": {"this_calculation": ["r²SCANh single point with band energies (20 atoms, 32 k-points, bands at 1 k-point, spin-polarised): 1.9 min on 16 vCPUs (AMD EPYC).", "PBEsol+U single point (20 atoms, 18 k-points, spin-polarised): 6 s on 4 vCPUs (AMD EPYC).", "r²SCANh single point (20 atoms, 32 k-points, spin-polarised): 67 s on 16 vCPUs (AMD EPYC).", "Together these used 48 vCPU-minutes."]}}